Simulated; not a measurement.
{"formula": "CaSnO3", "space_group": "Pnma", "property": "the elastic constants, and the bulk, shear and Young's moduli", "method": {"name": "small strains, starting from the crystal as relaxed in vdW-DF3-opt2", "program": "VASP 6.6.1", "run_in": "vdW-DF3-opt2", "as_run": ["VASP strained the relaxed crystal, in vdW-DF3-opt2."], "in_general": "The cell is strained slightly along each independent direction, its atoms are relaxed, and the elastic constants are read from the stresses, in the ground state's own method and magnetic order. The moduli are Hill's means for a dense polycrystal at 0 K. They say how a perfect crystal gives at first, and nothing of when it yields or breaks. Our DFT code, VASP or ABINIT gives the forces and stresses, and our own scripts fit the constants to them. Outside our DFT code they also relax the atoms, and they correct VASP's stress for its cutoff."}, "notes": ["VASP strained the relaxed crystal, in vdW-DF3-opt2."], "values": {"bulk_modulus_in_GPa": 153, "shear_modulus_in_GPa": 81, "Young's_modulus_in_GPa": 206}, "structure": {"cell": {"a": 5.711, "b": 7.914, "c": 5.521}, "sites": [["Ca", "4c", 0.0562, 0.25, 0.4846], ["Sn", "4a", 0, 0, 0], ["O", "4c", 0.4566, 0.25, 0.6097], ["O", "8d", 0.1997, 0.5574, 0.6956]], "relaxed_in": "vdW-DF3-opt2", "starting_structure": "a measured one from the Crystallography Open Database"}, "notes_on_the_results": {"notes": ["Elastic constants in GPa (atoms relaxed under strains of about 1%, x along a and y in the plane of a and b): C₁₁ = 282, C₁₂ = 94.5, C₁₃ = 112, C₂₂ = 257, C₂₃ = 92.3, C₃₃ = 242, C₄₄ = 71.2, C₅₅ = 82.6, C₆₆ = 90.7.", "A polycrystal, by Hill's mean: bulk modulus 153 GPa, shear modulus 80.7 GPa, Young's modulus 206 GPa, Poisson's ratio 0.28."]}, "run_times": {"this_calculation": ["The learned potential PET-OMat, finite-difference Hessian to precondition DFT's relaxation, 7 runs (20 atoms): 7 to 10 s each on 4 vCPUs (Intel Xeon), summing to 63 s.", "VASP, vdW-DF3-opt2 relaxation in a fixed cell for the elastic constants, 7 runs (20 atoms, 72 k-points): from 2.6 min (2 steps) to 5.7 min (3 steps) on 32 vCPUs, summing to 30 min.", "Together these used 16 vCPU-hours."]}}